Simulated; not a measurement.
{"material": "amorphous SiO₂/largely crystalline HfO₂ with an oxide layer of 75% Sr and 25% Mg", "family": "dipole layers between amorphous silica and largely crystalline hafnia", "design": {"dopant": "Mg", "codopant": "Sr", "share": 75}, "added_cations_1e14_per_cm2": {"Mg": 1.81, "Sr": 5.44}, "method": "Learned potentials made this structure. NEP89 quenched the two films, and PET-MAD relaxed them, and then, with every mass set to 25 u, melted the middle of the stack at 5000 K, held it at 3200 K for 4.5 ps, cooled it to 1400 K in 9 ps and then to 100 K, and relaxed it. r²SCAN at 500 eV (PAW, Γ point, dipole correction) then relaxed it for up to 12 steps, towards 0.12 eV/Å. Atoms tagged 0 stayed where the potentials put them, and those tagged 2 moved as one body. The undoped stacks' and crystalline oxides' values were calculated beforehand in the DFT code, with the same PAW files. A threshold shift is the vacuum step of a blank, which is the same stack with a layer of HfO₂, less this stack's.", "check_against_measurements": "This method missed its check: for six elements, differences between mean shifts were 0.32 V off, where 0.25 was allowed and predicting no change gives 0.44. That supports a large change's direction, and not its size. The other quantities are unchecked. Measured with Sr alone, in other stacks: the most negative of five caps of unknown dose (Kirsch et al., Applied Physics Letters, 2008), whose shifts were 0.25 to 0.6 V in size (Sivasubramani et al., VLSI Symposium 2007).", "limits": "There is no silicon channel, gate metal or fixed charge, and the layer was put at the interface by hand. The potentials have no explicit long-range electrostatics. PET-MAD's energies favour large dipoles more than r²SCAN's do, so it probably exaggerates differences between layers. The slab's free faces can set its gap. The melt's height is fixed by an assumed volume for each oxide, which the added thickness mostly repeats.", "note": "This is one small glass. Its step scatters from glass to glass by 0.6 to 1.2 V, depending on the layer, so only the mean of many is a prediction. A state's shares are as the DFT code divides it among the atoms, and another division would give other shares.", "zero_of_the_shifts": "The blank only adds HfO₂ to HfO₂, which should shift nothing, yet its vacuum step lies 0.26 ± 0.05 V from that of the stack with no layer, for an unknown cause. So the zero of these shifts is unsure by about that much, and those from the blank were mostly more negative than the measured ones.", "threshold_shift_of_all_cells_V": {"mean": -1.016, "standard_error": 0.078, "cells": 127, "mean_from_the_stack_with_no_layer": -0.744}, "r2SCAN": {"vacuum_step_hafnia_less_silica_eV": -0.736, "slab_gap_eV": 4.124, "highest_filled_state_shares": {"O": 0.95, "Si": 0.0, "Hf": 0.05, "Mg": 0.0, "Sr": 0.0}, "lowest_empty_state_shares": {"O": 0.53, "Si": 0.05, "Hf": 0.32, "Mg": 0.03, "Sr": 0.06}, "threshold_shift_V": -1.17, "largest_force_left_eV_per_angstrom": 0.065, "dopants": {"Mg": {"effective_coordination_number": 3.91, "oxygen_bond_angstrom": 1.984, "share_of_its_oxygens_on_Si": 0.25, "share_of_its_oxygens_on_Hf": 0.75}, "Sr": {"effective_coordination_number": 5.29, "oxygen_bond_angstrom": 2.564, "share_of_its_oxygens_on_Si": 0.46, "share_of_its_oxygens_on_Hf": 0.62}}, "Si_O_Si_bridges": 43, "oxygens_on_one_Si": 11, "O_O_bonds": 0}, "structure_from_the_learned_potentials": {"cell_angstrom": [10.5, 10.5, 29.0], "elements": "O O O O O Si O Si O O O O Si O Si O Si O Si O O O O Si O Si Si Si O Si O O O Si O Si Si O Si Si O O Si O O Si O Si O O O O O O O Si Si O O O O Si O O O O O O Si O O Si O Hf O O O O Hf Hf O O Hf O O Hf O O Hf O Hf O O O O O Hf O Hf O O O O O O O Hf O O O Hf Hf Hf O O Hf O Hf Hf O O O Hf Hf Hf O O O O O O Hf Hf Hf O O Hf O O O O O O Hf O Mg O Sr Sr O Sr O Mg Sr Sr O O Sr O O", "tags": "0001011101010110011000000001011011100000001011011100110001011111101111011222212112112211212122221211222212212112211212122211112221121112111112121111111111111111", "positions_angstrom": [[1.98, 3.914, 8.08], [7.871, 2.614, 8.198], [5.545, 5.747, 6.702], [5.528, 4.784, 10.903], [4.013, 0.08, 6.122], [2.665, 1.809, 11.812], [4.478, 6.637, 9.257], [1.702, 4.395, 11.218], [9.98, 6.447, 5.32], [8.431, 4.864, 13.263], [4.756, 4.007, 8.47], [3.236, 3.466, 15.135], [0.583, 4.335, 8.81], [5.878, 8.47, 10.679], [6.249, 9.275, 12.021], [0.914, 9.46, 9.059], [7.845, 2.907, 6.583], [1.552, 2.795, 11.151], [2.431, 10.07, 9.538], [8.814, 4.104, 6.062], [8.344, 1.584, 5.747], [6.611, 7.559, 8.379], [1.002, 4.284, 5.666], [5.262, 9.753, 6.738], [1.362, 9.98, 6.546], [8.335, 0.04, 6.27], [10.143, 5.045, 6.161], [9.088, 8.586, 12.853], [5.351, 8.254, 6.114], [4.704, 9.917, 14.513], [9.844, 7.759, 11.729], [2.798, 0.661, 8.373], [6.166, 3.425, 13.053], [8.33, 0.953, 12.0], [2.3, 1.542, 13.38], [9.176, 7.733, 5.959], [5.084, 4.227, 6.9], [10.095, 8.07, 7.255], [2.203, 3.553, 6.492], [0.196, 9.522, 7.611], [6.27, 3.27, 6.332], [4.989, 9.603, 8.325], [3.051, 1.888, 14.841], [9.394, 0.018, 7.525], [8.757, 1.48, 10.549], [4.467, 5.08, 9.684], [2.123, 1.965, 6.187], [4.92, 4.043, 12.267], [9.274, 10.246, 12.68], [3.081, 4.915, 10.54], [6.756, 10.362, 6.609], [8.835, 9.25, 5.341], [4.951, 9.412, 12.971], [6.87, 0.249, 11.829], [10.26, 2.956, 8.982], [2.582, 0.539, 6.774], [6.294, 7.138, 6.832], [3.345, 8.755, 9.871], [7.734, 7.048, 6.151], [1.356, 4.967, 12.643], [8.319, 4.111, 10.346], [7.642, 3.515, 13.678], [8.404, 2.116, 13.142], [1.821, 5.876, 16.444], [2.503, 0.42, 10.967], [10.331, 5.324, 7.763], [4.043, 2.691, 11.835], [0.669, 5.15, 10.196], [8.739, 2.82, 9.562], [4.184, 5.177, 13.153], [3.7, 4.014, 6.084], [5.036, 8.225, 9.27], [9.424, 8.076, 14.355], [1.84, 7.29, 22.152], [5.338, 0.607, 23.68], [0.09, 0.92, 21.854], [5.337, 3.414, 23.618], [1.225, 4.669, 18.963], [8.841, 2.039, 22.147], [2.567, 9.773, 16.838], [7.416, 8.322, 12.722], [1.838, 0.607, 23.675], [0.089, 3.221, 19.522], [4.539, 1.085, 14.71], [5.342, 8.667, 23.626], [5.341, 7.291, 22.156], [10.32, 3.337, 15.121], [1.636, 2.093, 20.023], [3.591, 9.955, 23.251], [10.088, 2.234, 17.678], [0.092, 9.957, 23.25], [7.208, 7.444, 17.766], [3.59, 0.921, 21.86], [8.84, 5.854, 23.677], [5.335, 5.853, 23.68], [7.094, 8.699, 21.675], [3.257, 5.516, 14.963], [0.09, 6.173, 21.858], [8.665, 0.94, 18.274], [1.74, 7.451, 20.089], [1.838, 5.853, 23.673], [3.59, 6.174, 21.857], [1.836, 3.414, 23.612], [7.089, 6.175, 21.864], [5.471, 2.255, 20.03], [3.583, 3.443, 21.662], [0.087, 4.703, 23.242], [4.253, 0.449, 17.447], [0.09, 8.694, 21.672], [6.222, 5.004, 18.684], [6.142, 0.606, 16.818], [3.586, 4.704, 23.244], [5.339, 2.039, 22.151], [6.639, 10.246, 18.541], [0.825, 9.172, 16.014], [7.091, 9.957, 23.256], [3.452, 8.024, 17.773], [1.839, 2.039, 22.144], [7.314, 8.566, 19.49], [1.843, 8.665, 23.621], [8.838, 3.415, 23.616], [0.085, 3.445, 21.659], [9.062, 3.807, 16.52], [2.053, 6.386, 18.405], [0.407, 7.279, 15.7], [7.122, 2.284, 17.786], [7.088, 3.448, 21.665], [7.09, 0.924, 21.866], [8.842, 8.666, 23.629], [1.776, 6.904, 14.242], [8.746, 2.185, 20.021], [7.088, 4.704, 23.249], [7.01, 3.446, 19.501], [0.262, 8.725, 19.517], [8.89, 7.364, 19.995], [8.845, 0.608, 23.677], [5.188, 6.628, 18.029], [7.515, 3.447, 15.298], [9.076, 9.852, 19.381], [1.592, 9.912, 18.681], [9.284, 5.84, 16.176], [3.598, 8.697, 21.67], [8.907, 4.403, 18.599], [8.841, 7.293, 22.157], [5.489, 7.74, 19.845], [8.918, 6.331, 18.237], [3.751, 5.486, 18.711], [7.204, 7.096, 15.199], [7.944, 6.3, 10.614], [8.259, 0.384, 16.43], [4.013, 9.914, 19.677], [3.42, 9.189, 15.063], [10.3, 4.569, 13.669], [1.787, 7.428, 11.861], [3.492, 3.19, 19.051], [4.854, 6.198, 15.976], [0.154, 7.407, 17.921], [10.294, 0.797, 15.033], [6.044, 9.619, 15.388], [2.123, 1.127, 15.912]]}, "structure_after_r2SCAN": {"cell_angstrom": [10.5, 10.5, 29.0], "elements": "O O O O O Si O Si O O O O Si O Si O Si O Si O O O O Si O Si Si Si O Si O O O Si O Si Si O Si Si O O Si O O Si O Si O O O O O O O Si Si O O O O Si O O O O O O Si O O Si O Hf O O O O Hf Hf O O Hf O O Hf O O Hf O Hf O O O O O Hf O Hf O O O O O O O Hf O O O Hf Hf Hf O O Hf O Hf Hf O O O Hf Hf Hf O O O O O O Hf Hf Hf O O Hf O O O O O O Hf O Mg O Sr Sr O Sr O Mg Sr Sr O O Sr O O", "tags": "0001011101010110011000000001011011100000001011011100110001011111101111011222212112112211212122221211222212212112211212122211112221121112111112121111111111111111", "positions_angstrom": [[1.98, 3.914, 8.08], [7.871, 2.614, 8.198], [5.545, 5.747, 6.702], [5.559, 4.801, 10.842], [4.013, 0.08, 6.122], [2.706, 1.808, 11.77], [4.459, 6.646, 9.216], [1.729, 4.39, 11.214], [9.98, 6.447, 5.32], [8.463, 4.872, 13.145], [4.756, 4.007, 8.47], [3.349, 3.47, 15.084], [0.583, 4.335, 8.81], [5.898, 8.441, 10.653], [6.302, 9.262, 11.966], [0.914, 9.46, 9.059], [7.845, 2.907, 6.583], [1.583, 2.793, 11.129], [2.436, 10.064, 9.531], [8.814, 4.104, 6.062], [8.344, 1.584, 5.747], [6.611, 7.559, 8.379], [1.002, 4.284, 5.666], [5.262, 9.753, 6.738], [1.362, 9.98, 6.546], [8.335, 0.04, 6.27], [10.143, 5.045, 6.161], [9.146, 8.567, 12.778], [5.351, 8.254, 6.114], [4.779, 9.921, 14.433], [9.893, 7.722, 11.664], [2.798, 0.661, 8.373], [6.23, 3.381, 12.932], [8.395, 0.916, 11.927], [2.372, 1.558, 13.344], [9.176, 7.733, 5.959], [5.084, 4.227, 6.9], [10.095, 8.07, 7.255], [2.203, 3.553, 6.492], [0.196, 9.522, 7.611], [6.27, 3.27, 6.332], [4.989, 9.603, 8.325], [3.147, 1.9, 14.791], [9.394, 0.018, 7.525], [8.827, 1.384, 10.461], [4.468, 5.1, 9.659], [2.123, 1.965, 6.187], [4.972, 4.01, 12.186], [9.342, 10.218, 12.609], [3.091, 4.933, 10.521], [6.756, 10.362, 6.609], [8.835, 9.25, 5.341], [5.0, 9.414, 12.895], [6.93, 0.227, 11.77], [10.26, 2.956, 8.982], [2.582, 0.539, 6.774], [6.294, 7.138, 6.832], [3.35, 8.75, 9.856], [7.734, 7.048, 6.151], [1.402, 4.96, 12.642], [8.312, 4.001, 10.407], [7.701, 3.498, 13.555], [8.477, 2.106, 13.033], [1.876, 5.846, 16.302], [2.512, 0.41, 10.954], [10.331, 5.324, 7.763], [4.093, 2.673, 11.734], [0.673, 5.134, 10.202], [8.752, 2.766, 9.557], [4.243, 5.143, 13.068], [3.7, 4.014, 6.084], [5.062, 8.215, 9.248], [9.493, 8.061, 14.273], [1.946, 7.25, 22.003], [5.444, 0.567, 23.531], [0.196, 0.88, 21.704], [5.443, 3.374, 23.469], [1.298, 4.639, 18.814], [8.947, 2.0, 21.998], [2.668, 9.763, 16.762], [7.475, 8.306, 12.658], [1.944, 0.567, 23.526], [0.202, 3.17, 19.38], [4.629, 1.09, 14.627], [5.448, 8.627, 23.477], [5.447, 7.251, 22.007], [10.35, 3.283, 15.014], [1.748, 2.058, 19.868], [3.697, 9.915, 23.102], [10.183, 2.192, 17.549], [0.198, 9.917, 23.1], [7.305, 7.4, 17.626], [3.696, 0.881, 21.711], [8.947, 5.814, 23.528], [5.442, 5.813, 23.53], [7.2, 8.659, 21.526], [3.33, 5.53, 14.866], [0.196, 6.133, 21.708], [8.758, 0.899, 18.14], [1.828, 7.397, 19.942], [1.945, 5.813, 23.524], [3.696, 6.134, 21.708], [1.942, 3.374, 23.463], [7.196, 6.135, 21.715], [5.584, 2.196, 19.874], [3.69, 3.403, 21.513], [0.194, 4.663, 23.093], [4.363, 0.445, 17.339], [0.196, 8.654, 21.522], [6.285, 4.955, 18.553], [6.241, 0.618, 16.68], [3.692, 4.664, 23.094], [5.445, 1.999, 22.002], [6.763, 10.216, 18.382], [0.93, 9.178, 15.902], [7.197, 9.917, 23.106], [3.538, 8.004, 17.656], [1.945, 1.999, 21.995], [7.425, 8.528, 19.339], [1.949, 8.625, 23.472], [8.945, 3.375, 23.467], [0.191, 3.405, 21.51], [9.104, 3.753, 16.418], [2.132, 6.345, 18.262], [0.502, 7.298, 15.578], [7.244, 2.285, 17.632], [7.194, 3.408, 21.516], [7.196, 0.884, 21.717], [8.948, 8.626, 23.48], [1.89, 6.962, 14.132], [8.846, 2.139, 19.874], [7.194, 4.664, 23.099], [7.11, 3.42, 19.37], [0.366, 8.69, 19.392], [8.993, 7.323, 19.848], [8.951, 0.568, 23.528], [5.266, 6.602, 17.912], [7.56, 3.441, 15.172], [9.176, 9.802, 19.226], [1.7, 9.889, 18.595], [9.384, 5.784, 16.025], [3.705, 8.657, 21.521], [8.987, 4.374, 18.48], [8.947, 7.253, 22.008], [5.592, 7.71, 19.696], [9.036, 6.299, 18.091], [3.827, 5.441, 18.527], [7.271, 7.078, 15.113], [7.978, 6.188, 10.741], [8.355, 0.389, 16.279], [4.153, 9.918, 19.568], [3.5, 9.193, 14.984], [10.326, 4.616, 13.656], [1.853, 7.431, 11.757], [3.613, 3.146, 18.898], [4.935, 6.214, 15.842], [0.244, 7.398, 17.772], [10.416, 0.799, 14.934], [6.13, 9.607, 15.283], [2.229, 1.138, 15.867]]}, "run_times": ["melt and quench of 2 cells with the learned potential PET-MAD, 64 runs (160 atoms): 2,063 to 6,401 s each on 4 vCPUs (AMD EPYC, Intel Xeon).", "r²SCAN relaxation, 127 runs (160 atoms): 87 to 799 s each on 16 vCPUs (AMD EPYC, Intel Xeon).", "HSE06 single point, 4 runs (160 atoms): 402 to 529 s each on 16 vCPUs (AMD EPYC)."]}